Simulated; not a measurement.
{"formula": "Nb2CrMn5B2", "space_group": "P4/mbm", "property": "orbital make-up of the electronic states", "method": {"name": "r²SCAN, with Löwdin's projections of the states", "program": "our DFT code", "known_error": "In our tests on 61 crystals, our DFT code and VASP agreed within 0.05 eV on a centre and 1 point on a share nine times in ten, but another choice of orbitals often changes a share by 10 to 60% of itself, and typically moves a centre by 0.1 eV, or by 0.3 for an early metal's d and 0.7 for a metal's p."}, "notes": ["Our DFT code projects the states on free atoms' orbitals, made orthogonal by Löwdin's method, and our own script averages over energy, so counts and shares are approximate.", "A shell's centre is the mean energy of the middle 80% of its filled states, over all its element's atoms, and its marks are the means around their 10% and 90% points. Its count includes its share of the bonds, so a formally empty shell has one too.", "Energies are from the Fermi level, and states are counted down to −12 eV, or −17 for Nb 4d, Cr 3d and B 2p. A shell may have gaps between its marks, so its centre is a mean and needn't be a level. Weight in a distant band can pull a mark far out, and the centre too.", "Densities of states are of both spins, and are converged to about 5%, except beside narrow peaks and in dips. Those at the Fermi level are averaged over about 0.1 eV, so beside a steep edge they take in its tail.", "The rest of the states lies in shells that aren't named, such as most elements' outer s, or in no orbital, as between the atoms. Most metals' empty p shells aren't projected on, so their neighbours' counts and shares take in part of that weight.", "The remaining notes are on the crystal's structure and ground state.", "r²SCAN puts the magnetic metals Cr, Fe and Co too low in energy beside many of their compounds, so one that has been made can seem unstable, most of all where that element is among its competing phases.", "r²SCAN can give a metal moments that are too large, or that the real one lacks, and can choose the wrong order."], "values": {"filled_shells": {"Nb 4d": {"electrons_per_atom": 4.3, "centre_eV": -2.81, "lower_mark_eV": -5.7, "upper_mark_eV": -0.8}, "Cr 3d": {"electrons_per_atom": 5.1, "centre_eV": -2.68, "lower_mark_eV": -4.1, "upper_mark_eV": -1.1}, "Mn 3d": {"electrons_per_atom": 5.8, "centre_eV": -2.58, "lower_mark_eV": -4.6, "upper_mark_eV": -0.8}, "B 2p": {"electrons_per_atom": 2.8, "centre_eV": -3.9, "lower_mark_eV": -6.0, "upper_mark_eV": -1.4}}, "states_at_the_fermi_level_per_eV_per_atom": 0.57, "mean_states_per_eV_per_atom_in_ranges_from_the_fermi_level": {"−1.5 to 0 eV": 0.72, "−0.3 to 0 eV": 0.58, "0 to 0.3 eV": 0.63, "0 to 1.5 eV": 0.9}, "shares_at_the_fermi_level_percent": {"Mn 3d": 53, "Nb 4d": 21, "Cr 3d": 11, "B 2p": 5, "the rest": 9}, "states_at_the_fermi_level_per_eV_per_atom_of_its_element": {"Nb 4d": 0.61, "Cr 3d": 0.65, "Mn 3d": 0.6, "B 2p": 0.14}}, "structure": {"cell": {"a": 8.622, "c": 3.169}, "sites": [["Nb", "4g", 0.1718, 0.6718, 0], ["Cr", "2a", 0, 0, 0], ["Mn", "2c", 0, 0.5, 0.5], ["Mn", "8j", 0.0672, 0.2155, 0.5], ["B", "4g", 0.3789, 0.8789, 0]], "relaxed_in": "r²SCAN", "starting_structure": "a calculated one from the Alexandria database"}, "ground_state": {"method": "r²SCAN", "program": "our DFT code", "energy_above_hull_meV_per_atom": 127, "magnetic_order": "ferrimagnetic"}, "notes_on_the_results": {"notes": ["Within 1.5 eV of the Fermi level the density of states, per eV and atom and averaged over about 0.1 eV, is highest (1.26) at +1.10 eV. Within 1.5 eV of the Fermi level it is lowest (0.43) at −0.55 eV."]}, "run_times": {"this_property": ["Our DFT code, r²SCAN single point with density of states (20 atoms, 176 k-points, 1,344-point k-mesh for the density of states, spin-polarised): 2.3 min on 16 vCPUs (Intel Xeon)."]}}